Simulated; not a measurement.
{"formula": "Ca2Au3P", "space_group": "Pmm2", "property": "optical response and colour of a metal", "method": {"name": "r²SCAN", "program": "dft", "known_error": "In our tests on 21 metals, its reflectance near 633 nm missed the measured one by 4 percentage points in the median, but by 19 to 28 in copper, TiN and AuAl₂, and in an earlier test by 38 in VN."}, "notes": ["The spectrum is that of independent particles, without local fields or spin–orbit coupling. The free electrons' damping isn't calculated, but taken as 0.1 eV. The transitions between bands are smeared by 0.1 eV, and their lifetimes, which would smooth peaks and dips, are left out.", "A reflectance is a flat surface's at normal incidence, and the colour is that of its mirror reflection in daylight. They and ε are means over polarisations. The film is free-standing and has that mean ε, and the sunlight is AM1.5G. The sphere is far smaller than the wavelength, and a value for a range is a mean over photon energy. The dip is the lowest clear local minimum from 390 to 750 nm, and its place is only rough.", "r²SCAN puts the filled d bands of Au too high, so any transitions from them begin too low, in a true metal by some tenths of an eV.", "The lowest plasmon is taken as the first energy at which ε₁ rises through zero with an ε₂ under 2, or under 5 if that zero is sharp. The strongest peak of energy loss can lie far higher. Over 8 eV ε₁ often grazes zero, so the plasmon can be many eV wide, and another zero could have counted. Its energy hasn't been tested against measurement."], "structure": {"cell": {"a": 3.925, "b": 4.341, "c": 7.792}, "sites": [["Ca", "1a", 0, 0, 0], ["Ca", "1b", 0, 0.5, 0.4871], ["Au", "1c", 0.5, 0, 0.3043], ["Au", "1c", 0.5, 0, 0.6531], ["Au", "1d", 0.5, 0.5, 0.8596], ["P", "1d", 0.5, 0.5, 0.1726]], "relaxed_in": "r²SCAN", "starting_structure": "a calculated one from the Alexandria database"}, "values": {"unscreened_plasma_energy_of_free_electrons_eV": 4.74, "least_unscreened_plasma_energy_over_polarisations_eV": 3.91, "polarisation_of_plasmon_and_onset": "along c", "lowest_plasmon_eV": 11.71, "interband_onset_eV": null, "reflectance_percent": {"450 nm": 41, "550 nm": 35, "633 nm": 37, "650 nm": 39}, "permittivity_at_633_nm": {"ε1": 0.06, "ε2": 6.5}, "dip_in_reflectance": {"wavelength_nm": 560, "reflectance_percent": 35}, "interband_ε2": {"0.5 eV": 9.4, "0.75 eV": 11, "1 eV": 9.3, "1.25 eV": 14, "1.5 eV": 19, "2 eV": 6.2, "3 eV": 10, "5 eV": 5.3}, "colour_CIELAB": {"L*": 67, "a*": 2, "b*": -5, "C*": 6}, "sunlight_absorbed_by_an_opaque_piece_percent": 50, "daylight_through_a_10_nm_film_percent": 47, "width_of_hyperbolic_range_eV": 0.16, "absorption_of_a_small_sphere_in_water_um2_per_um3": {"400 to 700 nm": 17, "700 to 1350 nm": 12}, "mean_interband_ε2_from_800_to_2500_nm": 13}, "ground_state": {"method": "r²SCAN", "program": "dft", "energy_above_hull_meV_per_atom": 65, "magnetic_order": "none"}, "notes_on_the_results": {"notes": ["The free electrons' plasma energy is 4.74 eV (3.9 along a, 4.6 along b and 5.5 along c). The plasmon is given for light polarised along c, where the crystal conducts best. That polarisation's ε₁ first rises through zero at 4.01 eV, but with an ε₂ of 5.0 that is too damped to count as a plasmon. The lowest zero that is sharp, or has little loss, is the plasmon at 11.71 eV. By axis, the lowest plasmons are: 1.44 eV along a, none under 8 eV (a zero at 0.98 eV is too damped) along b and none under 8 eV (a zero at 4.01 eV is too damped) along c.", "Up to 8 eV, the mean ε₂ of the transitions between bands has local peaks of 14 at 0.6 eV, 20 at 1.4 eV and 12 at 2.6 eV. For light polarised along c, the ε₂ of the transitions between bands is already over 1 at 0.3 eV, the lowest energy that is looked at, so no onset is given. A clear window, in which it stays under 1 just above the plasmon, is looked for only where the plasmon lies under 5 eV.", "At 633 nm, by axis, ε is 4.7 + 1.7i along a, 2.4 + 8.9i along b and −6.9 + 9.1i along c. Depending on the polarisation, it reflects 15% along a, 36% along b and 61% along c, a contrast of 46 points.", "Between 0.5 and 5 eV, a small sphere of it in water absorbs with its most prominent peak at 1.20 eV, where its cross-section for each volume is 27 μm² per μm³ and ε is −3.5 + 1.8i for the polarisation that absorbs most. By 5 eV that cross-section has risen further, to 62. The sphere's plasmon needs ε₁ near −3.5 and a small ε₂.", "From 1.63 eV to 1.79 eV the crystal is hyperbolic: ε₁ is negative for one polarisation and positive for another, and in both larger in size than ε₂. The loss matters least at 1.68 eV, where ε is 2.2 + 1.5i along a, −6.7 + 15i along b and −15 + 14i along c. Its lower end is set by the negative ε₁, and just beyond it ε is −17 + 18i along c. Its upper end is set by the negative ε₁, and just beyond it ε is −10 + 10i along c."]}, "run_times": {"this_property": ["r²SCAN single point with independent-particle optics (6 atoms, 448 k-points, 224-point k-mesh for the optics, 91 bands, k·p interpolation between the k-points): 81 s on 4 vCPUs (AMD EPYC)."]}}